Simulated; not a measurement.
{"formula": "C8H8N2O4S2", "space_group": "P2_1/c", "property": "band gap", "method": {"name": "HSE06, without phonons or spin–orbit coupling, but for the values that name the coupling", "program": "dft", "known_error": ""}, "notes": ["HSE06's band edges were sought on its k-mesh, at points where the ground state's bands lie at or near their edges, and where its own levels pointed to a narrower gap. So a place that symmetry doesn't fix is usually taken from those bands, and is only rough.", "Coordinates of k are in the reciprocal axes of the conventional cell."], "caution": "The crystal's structure or ground state is in some doubt; see the notes after the results.", "values": {"band_gap_eV": 3.95, "gap_type": "indirect", "valence_top_at": "near k = (0.5, 0, −0.33)", "conduction_bottom_at": "zone-boundary point k = (0.5, 0, 0)", "least_direct_gap_eV": 3.98, "least_direct_gap_at": "zone-boundary point k = (0.5, 0, 0)", "band_gap_with_spin_orbit_eV": 3.95}, "structure": {"cell": {"a": 6.976, "b": 12.026, "c": 6.218, "beta": 104.82}, "sites": [["C", "4e", 0.0096, 0.0633, 0.0052], ["C", "4e", 0.0661, 0.1336, 0.6466], ["C", "4e", 0.3358, 0.1105, 0.9401], ["C", "4e", 0.4039, 0.1499, 0.7435], ["H", "4e", 0.0806, 0.0902, 0.1743], ["H", "4e", 0.1346, 0.6034, 0.5505], ["H", "4e", 0.4834, 0.2288, 0.775], ["H", "4e", 0.4949, 0.0874, 0.6888], ["O", "4e", 0.2224, 0.1655, 0.572], ["O", "4e", 0.4317, 0.0918, 0.1282], ["N", "4e", 0.1324, 0.1006, 0.864], ["S", "4e", 0.1622, 0.6362, 1.007]], "relaxed_in": "r²SCAN+rVV10", "starting_structure": "a measured one from the Crystallography Open Database"}, "ground_state": {"method": "r²SCAN+rVV10", "program": "dft", "energy_above_hull_meV_per_atom": 242, "band_gap_eV": 3.04, "magnetic_order": "none"}, "notes_on_the_results": {"notes": ["Spin–orbit coupling doesn't change the gap in r²SCAN on this structure, and so is taken not to change HSE06's.", "The remaining notes are on the crystal's structure and ground state.", "The crystal's relaxation moved far from the starting structure.", "Its cell's c ends 12% shorter than in the measured structure from which it began. The calculation leaves out thermal and zero-point expansion."]}, "run_times": {"this_property": ["HSE06 single point with band energies (48 atoms, 12 k-points, bands at 7 k-points): 72 s on 16 vCPUs (Intel Xeon).", "r²SCAN single point (48 atoms, 18 k-points): 19 s on 4 vCPUs (Intel Xeon).", "r²SCAN single point (48 atoms, 90 k-points): 22 s on 16 vCPUs (Intel Xeon).", "r²SCAN single point with band energies, 2 runs (48 atoms, 18 k-points): 11 s (bands at 31 k-points) and 18 s (bands at 79 k-points) on 16 vCPUs (AMD EPYC).", "r²SCAN+SOC single point with band energies (48 atoms, 18 k-points, with a search for the band edges over many further k-points): 22 s on 16 vCPUs (AMD EPYC).", "Together these used 40 vCPU-minutes.", "Of these, the runs added for a study of the band edges with spin–orbit coupling (methods run: r²SCAN, r²SCAN+SOC) used 21 vCPU-minutes.", "A calculation may also rest on runs that weren't added for it."]}}